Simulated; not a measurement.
{"formula": "CoFeS3", "space_group": "Cmc2_1", "property": "magnetic moments under pressure", "method": {"name": "r²SCAN, from cells of slightly less and more volume with the shape and atoms relaxed, at 0 K", "program": "dft", "known_error": "In our tests of r²SCAN on three strongly magnetic metals, the net moment's fall with pressure was within 12% of the measured one in two of them, but three times too small in YFe₂, and in 29 crystals whose d ln m/d ln V was 1 or more, another meta-GGA found no magnetic order in half, and typically differed by a factor of two in the rest."}, "notes": ["The remaining notes are on the crystal's structure and ground state.", "Without a U, r²SCAN can turn an insulating sulfide or selenide with moments into a metal, as r²SCAN did GaV₄S₈ in our tests, though most such metals had no gap in HSE06 either.", "r²SCAN can give a metal moments that are too large, or that the real one lacks, and can choose the wrong order."], "caution": "Some of these results are doubtful; see the notes after them.", "values": {"log_moment_slope_with_log_volume": 5.48, "hydrostatic_bulk_modulus_GPa": 127}, "structure": {"cell": {"a": 3.312, "b": 17.487, "c": 4.623}, "sites": [["Co", "4a", 0, 0.0226, 0], ["Fe", "4a", 0, 0.3266, 0.0095], ["S", "4a", 0, 0.1341, 0.2157], ["S", "4a", 0, 0.2105, 0.8112], ["S", "4a", 0, 0.4446, 0.1977]], "relaxed_in": "r²SCAN", "starting_structure": "a calculated one from the Alexandria database"}, "ground_state": {"method": "r²SCAN", "program": "dft", "energy_above_hull_meV_per_atom": 118, "magnetic_order": "antiferromagnetic"}, "notes_on_the_results": {"notes": ["With 2% less and more volume (steps of 0.02 in ln V), and the shape and atoms relaxed, in the same magnetic order, the pressure changes by +2.66 and −2.43 GPa, which is a bulk modulus of 127 GPa. Each 1% of volume changes a by 0.36%, b by 0.30% and c by 0.34%.", "The integral of the spin density's size, which is 0.24 μB per atom, changes by −11.40% when squeezed and by +10.53% when stretched, so d ln m/d ln V is 5.48.", "Its elastic constants didn't settle whether the structure is mechanically stable, and these results are for it with its symmetry kept."]}, "run_times": {"this_property": ["r²SCAN relaxation in a fixed cell, 7 runs (20 atoms, 320 k-points, spin-polarised): from 43 s (2 steps) to 3.9 min (5 steps) on 16 vCPUs, summing to 10 min."]}}